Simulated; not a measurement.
{"material": "amorphous SiO₂/largely crystalline HfO₂ with an oxide layer of 50% Ba and 50% Mg", "family": "dipole layers between amorphous silica and largely crystalline hafnia", "design": {"dopant": "Ba", "codopant": "Mg", "share": 50}, "added_cations_1e14_per_cm2": {"Ba": 3.63, "Mg": 3.63}, "method": "Learned potentials made this structure. NEP89 quenched the two films, and PET-MAD relaxed them, and then, with every mass set to 25 u, melted the middle of the stack at 5000 K, held it at 3200 K for 4.5 ps, cooled it to 1400 K in 9 ps and then to 100 K, and relaxed it. r²SCAN at 500 eV (PAW, Γ point, dipole correction) then relaxed it for up to 12 steps, towards 0.12 eV/Å. Atoms tagged 0 stayed where the potentials put them, and those tagged 2 moved as one body. The undoped stacks' and crystalline oxides' values were calculated beforehand in the DFT code, with the same PAW files. A threshold shift is the vacuum step of a blank, which is the same stack with a layer of HfO₂, less this stack's.", "check_against_measurements": "This method missed its check: for six elements, differences between mean shifts were 0.32 V off, where 0.25 was allowed and predicting no change gives 0.44. That supports a large change's direction, and not its size. The other quantities are unchecked. No measured shift was compared for Ba.", "limits": "There is no silicon channel, gate metal or fixed charge, and the layer was put at the interface by hand. The potentials have no explicit long-range electrostatics. PET-MAD's energies favour large dipoles more than r²SCAN's do, so it probably exaggerates differences between layers. The slab's free faces can set its gap. The melt's height is fixed by an assumed volume for each oxide, which the added thickness mostly repeats.", "note": "This is one small glass. Its step scatters from glass to glass by 0.6 to 1.2 V, depending on the layer, so only the mean of many is a prediction. A state's shares are as the DFT code divides it among the atoms, and another division would give other shares.", "zero_of_the_shifts": "The blank only adds HfO₂ to HfO₂, which should shift nothing, yet its vacuum step lies 0.26 ± 0.05 V from that of the stack with no layer, for an unknown cause. So the zero of these shifts is unsure by about that much, and those from the blank were mostly more negative than the measured ones.", "threshold_shift_of_all_cells_V": {"mean": -0.983, "standard_error": 0.074, "cells": 128, "mean_from_the_stack_with_no_layer": -0.718}, "r2SCAN": {"vacuum_step_hafnia_less_silica_eV": -0.486, "slab_gap_eV": 4.213, "highest_filled_state_shares": {"O": 0.94, "Si": 0.01, "Hf": 0.03, "Mg": 0.01, "Ba": 0.01}, "lowest_empty_state_shares": {"O": 0.39, "Si": 0.0, "Hf": 0.61, "Mg": 0.0, "Ba": 0.0}, "threshold_shift_V": -0.975, "largest_force_left_eV_per_angstrom": 0.482, "dopants": {"Ba": {"effective_coordination_number": 5.86, "oxygen_bond_angstrom": 2.747, "share_of_its_oxygens_on_Si": 0.59, "share_of_its_oxygens_on_Hf": 0.45}, "Mg": {"effective_coordination_number": 4.5, "oxygen_bond_angstrom": 2.03, "share_of_its_oxygens_on_Si": 0.41, "share_of_its_oxygens_on_Hf": 0.71}}, "Si_O_Si_bridges": 43, "oxygens_on_one_Si": 10, "O_O_bonds": 0}, "structure_from_the_learned_potentials": {"cell_angstrom": [10.5, 10.5, 29.0], "elements": "O Si O O O O O O O O O O O Si Si Si O O Si Si O O O O Si Si O Si Si O Si O Si O O O O Si O Si Si O O O Si O O O O O Si O O O O O O O Si O Si O Si O O Si Si Si Si O O O Hf O O Hf Hf O O O O O O O O O O O O Hf O O O Hf O Hf O O O O O O Hf O Hf O O Hf Hf Hf O O Hf O O O Hf Hf O O O O Hf O Hf Hf O Hf O Hf O Hf O O Hf Hf O O O Hf O O O Hf Mg O Mg Ba Ba O Ba O Mg O Ba Mg O O O O", "tags": "0110011100010000110011011111000110010011100000101001011000011110001100111112112222211121222111121121222111221121222211221121212211222112221112121111111111111111", "positions_angstrom": [[9.02, 7.674, 6.164], [6.247, 9.832, 11.801], [3.412, 7.05, 10.876], [6.569, 7.898, 8.774], [5.704, 0.952, 7.815], [8.463, 5.806, 15.134], [8.91, 7.696, 10.372], [2.427, 1.965, 9.57], [7.184, 9.766, 6.226], [5.627, 4.313, 5.598], [6.888, 3.154, 7.482], [1.332, 3.771, 11.488], [9.786, 10.264, 6.123], [10.114, 6.482, 6.502], [3.222, 9.884, 6.444], [6.782, 3.162, 5.854], [7.157, 10.275, 13.044], [6.671, 5.473, 17.553], [4.653, 4.762, 6.863], [9.652, 3.538, 6.138], [5.754, 6.104, 10.506], [1.398, 5.47, 14.662], [3.261, 10.345, 7.996], [5.79, 2.597, 9.924], [10.27, 7.351, 11.203], [2.413, 6.31, 9.877], [0.269, 0.812, 12.054], [1.735, 6.837, 15.438], [9.175, 4.836, 8.76], [6.327, 1.685, 5.364], [5.993, 0.391, 6.292], [5.168, 0.512, 11.371], [1.22, 10.054, 11.83], [0.166, 2.249, 5.997], [3.303, 5.57, 6.439], [9.779, 3.72, 12.948], [5.41, 5.811, 7.829], [2.508, 6.942, 6.856], [1.039, 0.022, 15.072], [5.185, 2.147, 11.455], [7.874, 8.648, 9.496], [2.224, 7.022, 8.448], [3.272, 8.268, 6.364], [9.987, 6.098, 8.094], [8.67, 9.215, 6.654], [1.891, 0.118, 5.822], [7.325, 9.81, 10.482], [4.352, 3.371, 7.7], [3.729, 2.893, 11.549], [10.084, 5.055, 5.692], [0.534, 0.724, 6.526], [9.636, 4.257, 10.218], [1.067, 7.062, 6.144], [1.898, 9.958, 10.322], [6.034, 2.532, 12.763], [8.748, 9.251, 8.276], [8.274, 3.358, 5.282], [9.363, 3.619, 7.722], [5.638, 2.512, 8.288], [2.781, 4.713, 9.678], [2.32, 9.667, 14.529], [4.821, 6.138, 13.013], [10.36, 4.48, 11.663], [4.597, 10.316, 5.724], [0.81, 0.624, 8.156], [6.348, 6.304, 9.029], [2.561, 3.304, 10.49], [4.87, 6.905, 11.65], [2.168, 0.381, 9.045], [7.698, 5.417, 9.024], [5.5, 8.411, 11.801], [0.898, 6.525, 10.4], [0.1, 7.585, 18.166], [9.176, 6.05, 18.288], [7.194, 8.704, 20.019], [1.924, 0.713, 23.285], [1.705, 10.161, 19.526], [2.07, 3.597, 17.875], [3.674, 7.112, 23.717], [3.673, 9.919, 23.657], [7.172, 9.92, 23.665], [7.175, 1.862, 23.716], [3.674, 4.669, 23.662], [10.182, 3.354, 16.311], [4.083, 2.449, 15.694], [7.093, 6.009, 19.978], [8.914, 4.716, 21.709], [0.308, 8.655, 11.957], [8.923, 7.437, 21.901], [8.923, 0.715, 23.287], [5.422, 9.964, 21.704], [6.592, 0.489, 16.108], [9.119, 0.864, 17.562], [7.188, 7.312, 18.466], [1.895, 1.142, 18.137], [1.924, 5.964, 23.29], [4.584, 0.483, 18.153], [8.764, 8.644, 17.936], [8.913, 9.964, 21.703], [10.486, 0.861, 19.73], [7.172, 4.671, 23.671], [5.423, 4.715, 21.708], [5.425, 0.714, 23.289], [4.003, 5.87, 19.195], [5.556, 4.55, 19.48], [5.391, 8.187, 17.803], [3.674, 1.86, 23.715], [0.175, 3.3, 22.189], [0.122, 2.352, 18.054], [2.162, 4.652, 19.535], [1.922, 4.711, 21.707], [5.491, 3.062, 18.089], [3.676, 8.549, 22.186], [1.925, 2.185, 21.898], [5.424, 7.436, 21.904], [1.921, 9.96, 21.702], [3.417, 7.579, 18.321], [8.707, 4.663, 19.699], [0.172, 9.919, 23.655], [0.175, 7.112, 23.715], [3.704, 9.932, 15.275], [3.552, 8.925, 19.957], [0.174, 8.548, 22.185], [0.099, 8.792, 19.961], [7.174, 3.305, 22.192], [8.826, 10.172, 19.444], [7.175, 7.113, 23.718], [3.675, 3.3, 22.189], [0.199, 3.766, 19.845], [3.687, 2.182, 17.596], [0.176, 1.86, 23.714], [8.923, 5.966, 23.292], [5.426, 2.187, 21.903], [7.138, 3.467, 20.179], [8.384, 4.472, 16.492], [5.425, 5.965, 23.293], [8.924, 2.188, 21.901], [0.173, 4.67, 23.66], [7.117, 0.687, 19.303], [7.122, 1.731, 17.582], [3.752, 3.451, 20.057], [1.924, 7.434, 21.9], [1.79, 8.86, 17.994], [7.174, 8.554, 22.189], [10.016, 5.412, 14.139], [1.998, 8.063, 14.421], [5.045, 9.868, 16.584], [5.047, 5.243, 15.206], [8.512, 1.683, 11.61], [0.356, 7.299, 16.24], [1.518, 2.494, 14.213], [8.617, 3.246, 18.273], [5.897, 1.841, 14.7], [3.025, 6.747, 16.473], [9.113, 9.749, 15.266], [5.475, 10.005, 19.681], [9.989, 6.054, 12.215], [1.549, 6.466, 18.986], [7.145, 3.087, 15.828], [2.431, 10.079, 12.91]]}, "structure_after_r2SCAN": {"cell_angstrom": [10.5, 10.5, 29.0], "elements": "O Si O O O O O O O O O O O Si Si Si O O Si Si O O O O Si Si O Si Si O Si O Si O O O O Si O Si Si O O O Si O O O O O Si O O O O O O O Si O Si O Si O O Si Si Si Si O O O Hf O O Hf Hf O O O O O O O O O O O O Hf O O O Hf O Hf O O O O O O Hf O Hf O O Hf Hf Hf O O Hf O O O Hf Hf O O O O Hf O Hf Hf O Hf O Hf O Hf O O Hf Hf O O O Hf O O O Hf Mg O Mg Ba Ba O Ba O Mg O Ba Mg O O O O", "tags": "0110011100010000110011011111000110010011100000101001011000011110001100111112112222211121222111121121222111221121222211221121212211222112221112121111111111111111", "positions_angstrom": [[9.02, 7.674, 6.164], [6.029, 9.849, 11.563], [3.308, 6.912, 10.921], [6.569, 7.898, 8.774], [5.704, 0.952, 7.815], [8.033, 4.909, 14.874], [8.816, 7.683, 10.365], [2.457, 1.935, 9.551], [7.184, 9.766, 6.226], [5.627, 4.313, 5.598], [6.888, 3.154, 7.482], [1.255, 3.671, 11.395], [9.786, 10.264, 6.123], [10.114, 6.482, 6.502], [3.222, 9.884, 6.444], [6.782, 3.162, 5.854], [6.805, 10.275, 12.892], [6.422, 4.272, 17.1], [4.653, 4.762, 6.863], [9.652, 3.538, 6.138], [5.702, 6.082, 10.479], [1.315, 4.989, 13.856], [3.261, 10.345, 7.996], [5.811, 2.631, 9.89], [10.17, 7.268, 11.176], [2.33, 6.262, 9.854], [0.211, 0.736, 11.936], [1.645, 6.228, 14.825], [9.175, 4.836, 8.76], [6.327, 1.685, 5.364], [5.993, 0.391, 6.292], [4.956, 0.533, 11.146], [1.139, 9.96, 11.764], [0.166, 2.249, 5.997], [3.303, 5.57, 6.439], [9.636, 3.575, 12.804], [5.41, 5.811, 7.829], [2.508, 6.942, 6.856], [0.714, -0.436, 15.001], [5.108, 2.157, 11.333], [7.844, 8.66, 9.471], [2.224, 7.022, 8.448], [3.272, 8.268, 6.364], [9.987, 6.098, 8.094], [8.67, 9.215, 6.654], [1.891, 0.118, 5.822], [7.242, 9.844, 10.395], [4.352, 3.371, 7.7], [3.71, 2.985, 11.471], [10.084, 5.055, 5.692], [0.534, 0.724, 6.526], [9.615, 4.231, 10.188], [1.067, 7.062, 6.144], [1.885, 9.91, 10.291], [5.988, 2.452, 12.618], [8.748, 9.251, 8.276], [8.274, 3.358, 5.282], [9.363, 3.619, 7.722], [5.638, 2.512, 8.288], [2.668, 4.681, 9.576], [2.01, 9.28, 14.454], [4.875, 6.242, 13.029], [10.323, 4.426, 11.649], [4.597, 10.316, 5.724], [0.81, 0.624, 8.156], [6.348, 6.304, 9.029], [2.503, 3.301, 10.427], [4.803, 6.884, 11.609], [2.168, 0.381, 9.045], [7.698, 5.417, 9.024], [5.308, 8.436, 11.552], [0.813, 6.459, 10.383], [-0.122, 6.47, 17.582], [8.983, 4.915, 17.726], [6.968, 7.544, 19.417], [1.691, -0.475, 22.687], [1.49, 9.004, 18.985], [1.964, 2.424, 17.172], [3.44, 5.924, 23.119], [3.44, 8.731, 23.06], [6.939, 8.733, 23.067], [6.942, 0.674, 23.118], [3.44, 3.482, 23.065], [10.038, 2.394, 15.832], [3.968, 1.606, 14.994], [6.898, 4.877, 19.429], [8.68, 3.528, 21.111], [0.195, 8.594, 11.897], [8.689, 6.25, 21.303], [8.689, -0.472, 22.69], [5.189, 8.776, 21.106], [6.418, -0.592, 15.656], [8.897, -0.254, 17.06], [6.998, 6.155, 17.88], [1.775, 0.031, 17.737], [1.69, 4.776, 22.692], [4.65, -0.541, 17.644], [8.546, 7.515, 17.339], [8.679, 8.777, 21.105], [10.279, -0.313, 19.175], [6.938, 3.484, 23.073], [5.189, 3.528, 21.11], [5.191, -0.474, 22.691], [3.756, 4.727, 18.593], [5.312, 3.417, 18.877], [5.194, 7.021, 17.216], [3.44, 0.672, 23.117], [-0.059, 2.112, 21.591], [-0.076, 1.143, 17.486], [1.957, 3.446, 18.872], [1.688, 3.524, 21.109], [5.176, 1.955, 17.46], [3.442, 7.362, 21.588], [1.691, 0.997, 21.3], [5.19, 6.249, 21.306], [1.688, 8.772, 21.104], [3.198, 6.448, 17.766], [8.461, 3.518, 19.124], [-0.062, 8.732, 23.057], [-0.059, 5.924, 23.117], [3.304, 9.481, 15.389], [3.343, 7.8, 19.346], [-0.059, 7.361, 21.587], [-0.135, 7.59, 19.373], [6.94, 2.117, 21.594], [8.62, 9.013, 18.883], [6.942, 5.926, 23.12], [3.441, 2.113, 21.591], [0.01, 2.571, 19.197], [3.49, 0.92, 16.803], [-0.058, 0.673, 23.116], [8.689, 4.778, 22.694], [5.193, 1.0, 21.305], [6.882, 2.306, 19.562], [8.233, 3.346, 16.003], [5.191, 4.777, 22.695], [8.69, 1.001, 21.303], [-0.061, 3.482, 23.062], [6.979, -0.414, 18.894], [6.781, 0.644, 17.195], [3.518, 2.325, 19.499], [1.69, 6.246, 21.302], [1.546, 7.742, 17.415], [6.94, 7.366, 21.591], [9.766, 5.164, 14.103], [1.81, 7.69, 14.141], [4.942, 8.734, 16.131], [5.168, 4.35, 14.577], [8.424, 1.686, 11.546], [0.125, 6.364, 15.567], [1.438, 2.222, 13.981], [8.398, 2.095, 17.717], [5.788, 0.936, 14.235], [2.894, 5.922, 15.823], [8.81, 9.114, 14.868], [5.326, 8.887, 19.151], [9.827, 5.994, 12.18], [1.332, 5.279, 18.273], [7.058, 1.959, 15.345], [2.278, 9.9, 12.923]]}, "run_times": ["melt and quench of 2 cells with the learned potential PET-MAD, 64 runs (160 atoms): 2,010 to 4,848 s each on 4 vCPUs (AMD EPYC, Intel Xeon).", "r²SCAN relaxation, 128 runs (160 atoms): 110 to 1,041 s each on 16 vCPUs (AMD EPYC, Intel Xeon).", "HSE06 single point, 4 runs (160 atoms): 398 to 559 s each on 16 vCPUs (AMD EPYC)."]}